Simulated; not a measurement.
{"formula": "CaRu2Al10", "space_group": "Cmcm", "property": "surface energy and work function", "of": {"face": "(1 1 0)", "terminations": ["3 Al, with 2 Al at 0.45 Å beneath it as cut", "2 Al, with Al at 0.24 Å beneath it as cut"]}, "method": {"name": "r²SCAN on a slab", "program": "dft", "known_error": "In our r²SCAN tests, work functions were 0.2 eV too low on average and up to 0.7 (37 faces of 16 crystals), and five elements' mean surface energies within 21% of measurement; compounds' are untested."}, "notes": ["The surface stress is rough: in our test on one face of a metal, it went from 0.8 to 1.9 N/m with the mesh and the thickness.", "The cut breaks 33.8 Al–Al (2.60 to 3.02 Å), 9.7 Ru–Al (2.57 to 2.64 Å), 8.0 Ca–Al (3.16 to 3.65 Å) and 3.2 Ca–Ru (3.46 Å) bonds per nm², for the two new faces together.", "The slab's two sides differ, so its energy and stress are their means, and any pair of numbers is in the order of the terminations.", "The slab is bare and stoichiometric. A learned potential (PET-OMat) chose its cut and starting positions, from which r²SCAN relaxed it, with its middle held. A reconstruction may have been missed, and no other thickness was tried."], "structure": {"cell": {"a": 9.063, "b": 10.247, "c": 9.089}, "sites": [["Ca", "4c", 0, 0.1244, 0.25], ["Ru", "8d", 0.25, 0.25, 0], ["Al", "8e", 0.2267, 0, 0], ["Al", "8f", 0, 0.1578, 0.5997], ["Al", "8f", 0, 0.3763, 0.0463], ["Al", "8g", 0.151, 0.6291, 0.25], ["Al", "8g", 0.2255, 0.3634, 0.25]], "relaxed_in": "r²SCAN", "starting_structure": "a calculated one from the Alexandria database", "slab": {"atoms": 52, "thickness_A": 13.6, "surface_cell": {"a": 6.84, "b": 9.09, "gamma": 90.0}}}, "values": {"mean_surface_energy_J_per_m2": 1.51, "work_function_eV": [3.99, 4.28], "mean_tensile_surface_stress_averaged_over_directions_N_per_m": 1.9, "outer_atoms_move_out_from_slab_middle_A": [{"Al": -0.12}, {"Al": -0.19}]}, "ground_state": {"method": "r²SCAN", "program": "dft", "energy_above_hull_meV_per_atom": 0, "magnetic_order": "none"}, "notes_on_the_results": {"notes": ["Relaxing forms new Al–Al bonds of 2.78 Å in place of severed ones.", "Another cut of this face gives 1.58 J/m², as the mean of its two sides."]}, "run_times": {"this_property": ["The learned potential PET-OMat, first guess at the structure, which DFT may not use (26 atoms): 7 s on 4 vCPUs (Intel Xeon).", "The learned potential PET-OMat, screening and relaxations of candidate slabs, 4 runs (at most 112 atoms): from 83 s (1 face) to 8.2 min (13 faces) on 16 vCPUs, summing to 15 min.", "r²SCAN relaxation in a fixed cell, 6 runs (cell with vacuum): from 32 s (52 atoms, 36 k-points, 5 steps) to 4.8 min (104 atoms, 9 k-points, 6 steps) on 16 vCPUs, summing to 14 min.", "r²SCAN single point, 12 runs: from 14 s (26 atoms, 8×8×8 k-mesh) to 2.8 min (104 atoms, 20 k-points, cell with vacuum) on 16 vCPUs, summing to 16 min.", "Together these used 12 vCPU-hours.", "These runs were for 6 cuts of its faces together."]}}